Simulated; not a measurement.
{"formula": "BaMg4", "space_group": "I4/mmm", "property": "plasma frequency and Fermi velocity", "method": {"name": "r²SCAN", "program": "The DFT code and BoltzTraP2 26.3.1", "known_error": "In our tests on 28 metals, its plasma frequencies missed the measured ones by 13% in the median and were mostly too high, most of all in the magnets Fe and FeSn, at 1.7 and 2.6 times the measured."}, "notes": ["BoltzTraP2 interpolated the bands from 351 irreducible k-points. The sums over the Fermi surface are at 300 K, without spin–orbit coupling. The plasma frequency is Drude's, unscreened. All electrons are taken to have one mean free path λ, which isn't calculated. Correlations that make electrons heavier are left out."], "values": {"plasma_frequency_eV": 4.22, "rms_fermi_velocity_1e5_m_per_s": 6.41, "resistivity_times_mean_free_path_1e-16_ohm_m2": 19.3, "lowest_plasma_frequency_eV": 3.99, "highest_plasma_frequency_eV": 4.33, "resistivity_times_mean_free_path_along_best_axis_1e-16_ohm_m2": 18.6, "resistivity_times_mean_free_path_along_worst_axis_1e-16_ohm_m2": 21.0}, "structure": {"cell": {"a": 7.34, "c": 5.574}, "sites": [["Ba", "2a", 0, 0, 0], ["Mg", "8j", 0.1973, 0.5, 0]], "relaxed_in": "r²SCAN", "starting_structure": "a calculated one from the Alexandria database"}, "ground_state": {"method": "r²SCAN", "program": "dft", "energy_above_hull_meV_per_atom": 82, "magnetic_order": "none"}, "notes_on_the_results": {"notes": ["The plasma frequency is 4.33 eV in the ab plane and 3.99 along c, with a root mean square of 4.22. On their own k-mesh, these sums have 0.50 states per eV and atom at the Fermi level.", "The resistivity times λ is 18.6 × 10⁻¹⁶ Ω m² in the ab plane and 21.0 along c, with a harmonic mean of 19.3."]}, "run_times": {"this_property": ["r²SCAN single point with band energies, 2 runs (5 atoms, 7×7×7 k-mesh): 10 s (bands at 60 k-points) and 10 s (bands at 138 k-points) on 4 vCPUs (AMD EPYC).", "r²SCAN single point with band energies, 3 runs (5 atoms, 7×7×7 k-mesh): from 7 s to 8 s (both of those: bands at 320 k-points) on 16 vCPUs (AMD EPYC), summing to 22 s.", "BoltzTraP2, band interpolation and Boltzmann transport, 3 runs (5 atoms, 4 bands): from 8 s (60 irreducible k-points) to 11 s (351 irreducible k-points) on 4 vCPUs (AMD EPYC), summing to 28 s.", "Together these used 9.1 vCPU-minutes."]}}